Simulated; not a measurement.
{"formula": "TiNiSb", "space_group": "F-43m", "property": "the paramagnet's gap, local moments and mass enhancement, from its d electrons' repulsion", "method": {"name": "DFT+DMFT, starting from the crystal as relaxed in r²SCAN", "program": "w2dynamics 1.1.5; Quantum ESPRESSO 7.5; TRIQS 4.0.2", "settings": {"double_counting": "fixed", "kelvin": 600, "anion_u": true}, "run_in": "r²SCAN+DMFT at 600 K with a fixed double counting", "by_quantity": ["band gap, Sommerfeld coefficient: r²SCAN+DMFT at 600 K with a fixed double counting, paramagnetic"], "in_general": "Dynamical mean-field theory solves open d shells' density–density repulsion by quantum Monte Carlo, without magnetic order, spin–orbit coupling or correlations between atoms. It starts from DFT, with a fixed U lowering anions' p levels. U is from linear response (±0.5 eV), and J 70% of the atom's. Gaps are mostly within 1 eV of measurement (Fe₂O₃'s is nearly doubled), γ within about threefold. Some Mott insulators stay metallic. Its bands are r²SCAN's, or PBEsol's if that loop fails, lets a d count run away or loses a high spin. In our tests its gaps on r²SCAN's and PBEsol's bands differed by up to about 0.8 eV, either way. On r²SCAN's its γ was lower in 9 of 10 metals, typically by 15%, and so further below measurement in 8. On r²SCAN's bands over a third of the high-spin oxides of Mn, Fe and Co didn't settle, and so got no values. On PBEsol's, the fluoride MnF₂'s gap is 2 to 4 eV too narrow. Quantum ESPRESSO gives the bands and U. TRIQS gives the orbitals and lattice sums, and w2dynamics the Monte Carlo, which TRIQS repeats. Our own scripts run the loop, fit the self-energy, and derive gaps, masses and γ.", "caveats": ["Peaks that lie over 1 eV away are rough, and may merge.", "A broad band may give none, though it holds many states. A lasting moment is the square root of the spin's correlation over an imaginary time of ħ/2kT.", "Hund's coupling, the double counting and the use of a U on anions were chosen here to suit measured gaps, masses and heat capacities, perhaps including this crystal's."]}, "structure": {"cell": {"a": 5.917}, "sites": [["Ti", "4a", 0, 0, 0], ["Ni", "4c", 0.25, 0.25, 0.25], ["Sb", "4b", 0.5, 0.5, 0.5]], "relaxed_in": "r²SCAN", "starting_structure": "a measured one from the Crystallography Open Database"}, "values": {"paramagnet's_state_by_DMFT_(insulator_semimetal_bad_metal_damped_metal_or_Fermi_liquid)": "Fermi liquid", "paramagnet's_gap_by_DMFT_in_eV": 0, "magnetic_ions'_share_of_the_states_at_the_poorer_edge_of_the_gap_by_DMFT_taken_as_0_if_there_is_no_gap_or_a_wide_band_sets_it_in_%": 0, "mass_enhancement_by_DMFT": 1.3, "electronic_heat_capacity_coefficient_γ_by_DMFT_per_formula_unit_in_mJ/(mol_K²)": 8.0, "paramagnet's_largest_lasting_local_moment_along_one_axis_by_DMFT_in_μB": 0.3, "largest_instantaneous_local_moment_along_one_axis_by_DMFT_in_μB": 1.64}, "notes_on_the_results": {"notes": ["DFT+DMFT of the paramagnet at 600 K, by w2dynamics and TRIQS on Quantum ESPRESSO's r²SCAN bands without spin (with a GGA's pseudopotentials). The p levels are lowered by a fixed U, from linear response in other compounds: 2 eV on Sb. The d shells have U from linear response in PBEsol and J at 70% of the free atom's: 4.0 and 0.57 eV for Ti; 8.5 and 0.93 eV for Ni. The double counting is fixed at the bands' own d counts, which holds the shells near those, in place of the density's feedback.", "The paramagnet has no gap. Within a few kT of the Fermi level it has 0.86 states per eV per atom, against 0.95 in the bands. Its quasiparticles are 1.31 times as heavy as band electrons. Without that mass, but shifted by the self-energy and interpolated onto a finer mesh, their bands would have 0.87 states per eV per atom over about 0.1 eV at the Fermi level, or 2.6 per formula unit. With the mass, that gives a γ of 8.0 mJ/(mol K²) per formula unit, or 2.7 per atom, to which phonons would add. Those shifted bands' states are 89% Ti and Ni d, and the mass is the mean over them of each orbital's own, which is 1 − Im Σ/ω at the first Matsubara frequency, with 1 for the rest. With neither the mass nor the shift, the same sum gives 2.7 states per eV per formula unit, and a γ of 6.5. The quasiparticles are long-lived, with no lasting moment of over 1.0 μB, so it is a Fermi liquid. Their scattering rate, as a half-width, is 0.1 kT.", "Ti's d shell holds 2.87 electrons with its share of the bonds (2.93 in the bands), and that number fluctuates by ±0.93. Electrons in each orbital, lowest level first, with its mass enhancement: t₂g 0.69 (1.40) × 3; eg 0.40 (1.24) × 2.", "Ti's moment is 1.64 μB at any instant, as a root mean square along one axis, and 0.29 μB of that lasts rather than being screened. Independent electrons with these occupations would have 1.41 μB at any instant. Its d states peak at about −1.8 and +0.4 eV from the Fermi level.", "Ni's d shell holds 9.06 electrons with its share of the bonds (8.98 in the bands), and that number fluctuates by ±0.65. Electrons in each orbital, with its mass enhancement: t₂ 1.75 (1.28) × 3; e 1.91 (1.27) × 2.", "Ni's moment is 0.96 μB at any instant, as a root mean square along one axis, and 0.03 μB of that lasts rather than being screened. Independent electrons with these occupations would have 0.91 μB at any instant. Its d states peak at about −2.6 eV from the Fermi level. Peaks that lie over 1 eV away are rough, and may merge. A broad band may give none, though it holds many states. A lasting moment is the square root of the spin's correlation over an imaginary time of ħ/2kT. In a Fermi liquid it shrinks on cooling, and under about 0.15 μB it can't be told from zero."]}, "run_times": {"this_calculation": ["Quantum ESPRESSO, DFPT@PBEsol linear-response Hubbard U with its ground state (3 atoms, 2 perturbed atoms, coarse k- and q-meshes): 48 s on 16 vCPUs (AMD EPYC)."]}}